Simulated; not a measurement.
{"formula": "PrMgSi2", "space_group": "I4_1/amd", "property": "relaxed structure and formation energy", "method": {"name": "r²SCAN", "program": "our DFT code", "known_error": "On compounds of trivalent lanthanides with 4f in the core in our tests, it missed measured volumes by 1.5% and five formation enthalpies by 0.1 eV per atom on average. Its competing phases and elements may have used one too. Put on one zero, their energies agreed within 0.13 meV per atom in nine of ten, but about one magnetic run in fifty ended in another state."}, "notes": ["A learned potential took the relaxation's first steps, and DFT finished it. No distortion of lower symmetry was looked for, except any that an order of spins or orbitals brings, so the crystal may be unstable against one.", "The hull is built from a list of measured and predicted phases of these elements, in the same method. Most of those were relaxed by a learned potential and then loosely by DFT, which in a few left the potential's cell as it was.", "The states at the Fermi level are averaged over about 0.1 eV.", "A label such as Si1 counts that element's sites, in the structure's order.", "The formation energy is relative to double hcp Pr, hcp Mg and diamond Si.", "Our list of phases has no other structure of this formula, so none was compared.", "Pr is calculated as trivalent, with its 4f electrons held in the core, so their moment and levels are left out. Its PAW file is pslibrary's, regenerated with an added f projector that was set by agreement with VASP.", "Holding 4f in the core leaves false steps in formation energy from one lanthanide to the next. The energy above the hull mostly cancels these steps. A frozen 4f shell overstates the lanthanides' contraction. In our r²SCAN tests against measured cells, insulators' volumes were typically 2% too large with Pr or Nd and 1 to 2% too small with Dy to Tm, against 0.5% too large with Y, La or Lu."], "structure": {"origin_choice": 2, "cell": {"a": 4.289, "c": 36.731}, "sites": [["Pr", "8e", 0, 0.25, 0.2977], ["Mg", "8e", 0, 0.25, 0.1249], ["Si", "8e", 0, 0.25, 0.7641], ["Si", "8e", 0, 0.25, 0.8272]], "relaxed_in": "r²SCAN", "before_relaxation": {"source": "a calculated one from the Materials Project", "space_group": "I4_1/amd", "origin_choice": 2, "cell": {"a": 4.285, "c": 36.732}, "sites": [["Pr", "8e", 0, 0.25, 0.2975], ["Mg", "8e", 0, 0.25, 0.125], ["Si", "8e", 0, 0.25, 0.7643], ["Si", "8e", 0, 0.25, 0.8272]]}}, "values": {"formation_energy_eV_per_atom": -0.583, "energy_above_hull_meV_per_atom": 0, "band_gap_eV": 0.0, "states_at_fermi_level_per_eV_per_atom": 0.2, "unenhanced_sommerfeld_coefficient_mJ_per_K2_per_mol_of_atoms": 0.48, "density_g_per_cm3": 4.35, "volume_Å3_per_atom": 21.12, "magnetic_order_without_4f_moments": "none", "dimensions_of_bonding": 3, "is_polar": false, "nearest_neighbours_Å": {"Si–Si": 2.32, "Mg–Si": 2.77, "Pr–Si": 3.12}, "neighbours": {"Pr": "10 Si (2 at 3.12, 4 at 3.22 and 4 at 3.27 Å) and 4 Mg at 3.56 Å", "Mg": "4 Si at 2.77 Å, 4 Mg at 3.03 Å and 4 Pr at 3.56 Å", "Si1": "3 Si (1 at 2.32 and 2 at 2.38 Å) and 6 Pr (2 at 3.12 and 4 at 3.27 Å)", "Si2": "1 Si at 2.32 Å, 4 Mg at 2.77 Å and 4 Pr at 3.22 Å"}, "lowest_mixture_of_other_formulas": [{"formula": "Pr10Si17", "space_group": "Imm2", "share_of_atoms": 0.482, "formation_energy_eV_per_atom": -0.717, "structure_is_by_analogy": true}, {"formula": "PrMg2Si2", "space_group": "P4/mmm", "share_of_atoms": 0.357, "formation_energy_eV_per_atom": -0.493, "structure_is_by_analogy": true}, {"formula": "Mg2Si", "space_group": "Fm-3m", "share_of_atoms": 0.161, "formation_energy_eV_per_atom": -0.204, "structure_is_from": "the Materials Project"}], "energy_above_that_mixture_meV_per_atom": -28}, "notes_on_the_results": {"notes": ["The relaxed crystal is itself among the listed phases, one from the Materials Project, and the Materials Project or the COD lists a sample in its space group.", "No moments survive from a start with parallel spins.", "Its electrons could fill whole bands, but these overlap the next by at least 0.76 eV."]}, "run_times": {"relaxation_and_ground_state": ["The learned potential PET-OMat, first guess at the structure, which DFT may not use (16 atoms): 11 s on 4 vCPUs (AMD EPYC).", "Our DFT code, r²SCAN single point, 4 runs (16 atoms): from 12 s (121 k-points, light settings) to 25 s (256 k-points) on 4 vCPUs (AMD EPYC), summing to 74 s.", "Our DFT code, r²SCAN relaxation (16 atoms, 121 k-points, 6 steps): 13 s on 16 vCPUs (AMD EPYC).", "Our DFT code, r²SCAN single point with band energies (16 atoms, 243 k-points, bands at 91 k-points): 17 s on 16 vCPUs (AMD EPYC).", "Together these used 14 vCPU-minutes."]}}